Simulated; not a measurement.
{"formula": "LaNi2Zn9", "space_group": "I4_1/amd", "property": "plasma frequency and Fermi velocity", "method": {"name": "r²SCAN", "program": "The DFT code and BoltzTraP2 26.3.1", "known_error": "In our tests on 28 metals, its plasma frequencies missed the measured ones by 13% in the median and were mostly too high, most of all in the magnets Fe and FeSn, at 1.7 and 2.6 times the measured."}, "notes": ["BoltzTraP2 interpolated the bands from 1060 irreducible k-points. The sums over the Fermi surface are at 300 K, without spin–orbit coupling. The plasma frequency is Drude's, unscreened. All electrons are taken to have one mean free path λ, which isn't calculated. Correlations that make electrons heavier are left out."], "values": {"plasma_frequency_eV": 3.01, "rms_fermi_velocity_1e5_m_per_s": 2.89, "resistivity_times_mean_free_path_1e-16_ohm_m2": 17.8, "lowest_plasma_frequency_eV": 2.89, "highest_plasma_frequency_eV": 3.07, "resistivity_times_mean_free_path_along_best_axis_1e-16_ohm_m2": 17.3, "resistivity_times_mean_free_path_along_worst_axis_1e-16_ohm_m2": 18.7}, "structure": {"origin_choice": 2, "cell": {"a": 10.347, "c": 6.727}, "sites": [["La", "4a", 0, 0.75, 0.125], ["Ni", "8d", 0, 0, 0.5], ["Zn", "4b", 0, 0.25, 0.375], ["Zn", "32i", 0.1231, 0.0456, 0.1917]], "relaxed_in": "r²SCAN", "starting_structure": "a calculated one from the Alexandria database"}, "ground_state": {"method": "r²SCAN", "program": "dft", "energy_above_hull_meV_per_atom": 0, "magnetic_order": "none"}, "notes_on_the_results": {"notes": ["The plasma frequency is 3.07 eV in the ab plane and 2.89 along c, with a root mean square of 3.01. On their own k-mesh, these sums have 0.62 states per eV and atom at the Fermi level.", "The resistivity times λ is 17.3 × 10⁻¹⁶ Ω m² in the ab plane and 18.7 along c, with a harmonic mean of 17.8."]}, "run_times": {"this_property": ["r²SCAN single point with band energies, 9 runs (24 atoms, 160 k-points): from 13 s (bands at 36 k-points) to 96 s (bands at 1,060 k-points) on 16 vCPUs, summing to 8.7 min.", "BoltzTraP2, band interpolation and Boltzmann transport, 5 runs (24 atoms, 10 bands): from 3 s (36 irreducible k-points) to 12 s (1,060 irreducible k-points) on 4 vCPUs (AMD EPYC), summing to 29 s.", "Together these used 2.3 vCPU-hours."]}}